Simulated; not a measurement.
{"formula": "Sr3Ca2Si2N6", "space_group": "C2/c", "property": "Seebeck coefficient against doping and temperature", "of": {"carriers": "electrons"}, "method": {"name": "Boltzmann equation at a constant relaxation time, on HSE06's bands with spin–orbit coupling, as our own script fitted them to its levels and r²SCAN's", "program": "The DFT code and BoltzTraP2 26.3.1", "known_error": "In our only tests with gaps over 1 eV in r²SCAN, on three oxides and TiCoSb, whose gaps reach 2.2 eV, it fell short of all 14 measured coefficients, typically by a third. Our checks add no k-points between the lines that a note describes, so a value can occasionally be off by several times what they show, above all where many bands cross near an edge, as in a supercell."}, "notes": ["Each mass is that of one parabolic band with as many electrons and the same conductivity or Seebeck coefficient.", "The values without an axis are for grains of all orientations side by side. In so low a symmetry the axes are the conductivity's principal ones, which are found anew at each doping and temperature.", "While one sign of carrier conducts, the coefficient depends on how the relaxation time changes with energy, and not on its length. The second set of values has scattering in proportion to the density of states, which in doped crystals missed measurements by more, nearly always falling short, and sometimes had the wrong sign.", "The highest power factor is sought among the dopings of 10¹⁷ to 10²¹ per cm³ that give the coefficient the carriers' own sign, and leave the Fermi level within 0.5 eV of the gap.", "Doping only moves the Fermi level in the static crystal's bands, which is crude at 10²¹ per cm³. Phonon drag and polarons are left out, and whether the crystal can be so doped or so heated isn't calculated.", "The remaining notes are on the crystal's structure and ground state.", "The gap in r²SCAN is typically 20 to 30% too narrow, by our tests."], "caution": "Some of these results are doubtful; see the notes after them.", "structure": {"cell": {"a": 9.923, "b": 6.396, "c": 13.016, "beta": 101.28}, "sites": [["Sr", "4e", 0, 0.1101, 0.25], ["Sr", "8f", 0.0607, 0.2371, 0.9959], ["Ca", "8f", 0.1535, 0.4229, 0.7166], ["Si", "8f", 0.2219, 0.3626, 0.4228], ["N", "8f", 0.0602, 0.4558, 0.371], ["N", "8f", 0.1579, 0.0662, 0.6516], ["N", "8f", 0.2196, 0.0802, 0.4404]], "relaxed_in": "r²SCAN", "starting_structure": "a guess, made by putting other elements into another crystal's structure, and relaxing or resizing it with learned potentials"}, "values": {"net_doping_per_cm3": [1e+18, 1e+19, 1e+20, 1e+21], "seebeck_coefficient_microvolt_per_K": {"300 K": [-387, -198, -62, null], "600 K": [-479, -284, -115, null], "900 K": [-534, -337, -156, null]}, "seebeck_coefficient_with_scattering_by_density_of_states_microvolt_per_K": {"300 K": [-340, -155, -33, null], "600 K": [-426, -232, -69, null], "900 K": [-476, -280, -100, null]}, "seebeck_coefficient_by_axis_microvolt_per_K": {"best conducting": {"300 K": [-387, -198, -61, null], "600 K": [-478, -283, -113, null], "900 K": [-532, -335, -153, null]}, "second": {"300 K": [-388, -200, -63, null], "600 K": [-482, -287, -119, null], "900 K": [-540, -344, -165, null]}, "third": {"300 K": [-387, -198, -60, null], "600 K": [-476, -282, -111, null], "900 K": [-529, -332, -150, null]}}, "conductivity_over_relaxation_time_1e18_per_ohm_m_s": {"300 K": [0.062, 0.61, 5.5, null], "600 K": [0.058, 0.57, 5.2, null], "900 K": [0.053, 0.52, 4.8, null]}, "conductivity_over_relaxation_time_by_axis_1e18_per_ohm_m_s": {"best conducting": {"300 K": [0.069, 0.68, 6.0, null], "600 K": [0.064, 0.63, 5.7, null], "900 K": [0.058, 0.58, 5.3, null]}, "second": {"300 K": [0.06, 0.59, 5.4, null], "600 K": [0.056, 0.56, 5.2, null], "900 K": [0.053, 0.53, 4.9, null]}, "third": {"300 K": [0.057, 0.56, 4.9, null], "600 K": [0.052, 0.52, 4.7, null], "900 K": [0.047, 0.47, 4.2, null]}}, "fermi_level_above_the_conduction_band_bottom_eV": {"300 K": [-0.05, 0.02, 0.16, null], "600 K": [-0.16, -0.03, 0.15, null], "900 K": [-0.29, -0.11, 0.12, null]}, "conductivity_mass_in_electron_masses": {"300 K": [0.46, 0.46, 0.52, null], "600 K": [0.49, 0.49, 0.54, null], "900 K": [0.53, 0.54, 0.58, null]}, "seebeck_mass_in_electron_masses": {"300 K": [0.44, 0.44, 0.45, null], "600 K": [0.45, 0.45, 0.46, null], "900 K": [0.46, 0.46, 0.47, null]}, "highest_power_factor_over_relaxation_time_1e10_W_per_m_K2_s": {"300 K": 2.7, "600 K": 7.0, "900 K": 12}, "doping_at_that_power_factor_per_cm3": {"300 K": 3e+19, "600 K": 6e+19, "900 K": 1e+20}, "seebeck_coefficient_at_that_power_factor_microvolt_per_K": {"300 K": -133, "600 K": -144, "900 K": -149}, "gap_of_these_bands_eV": 2.87}, "ground_state": {"method": "r²SCAN", "program": "dft", "energy_above_hull_meV_per_atom": 0, "magnetic_order": "none"}, "notes_on_the_results": {"notes": ["The bands are r²SCAN's, corrected by a fit to HSE06's own levels at 34 k-points. Near the edges the fit misses a point that is left out of it by about 1 meV, on average.", "The bands have a gap of 2.87 eV, against a gap of 2.21 eV in r²SCAN with spin–orbit coupling.", "The sums count the calculated bands' states within 1.2 eV of the band edges, with BoltzTraP2's limit on the Fermi function's argument (fd._FD_XMAX) set to 60. For the second set, our script finds the mean squared velocity at each energy in bins of 0.005 meV, on up to eight randomly shifted k-meshes.", "BoltzTraP2 interpolated the bands from 1,701 k-points that symmetry leaves distinct, and misses further points near the edges by about 1 meV. The crystal's lattice planes lie up to 12.8 Å apart, so each k-point near a band edge was put on a line of 16 across the zone, at right angles to those planes. As a check, the sums were repeated with lines of half as many, and with a Fourier series that is smoother from one line to the next, each time with other random shifts. That changes the given tables of Seebeck coefficients and conductivities by 3% or less, with a coefficient's size taken as at least 86 μV/K and at most 500.", "A null Seebeck coefficient at one doping is where the Fermi level would lie over 0.5 eV beyond the gap, which wasn't calculated."]}, "run_times": {"this_property": ["r²SCAN+SOC single point with band energies, 7 runs (26 atoms, 30 k-points): from 15 s (bands at 7 k-points) to 1.9 min (bands at 73 k-points) on 16 vCPUs, summing to 7.3 min.", "Gaussian-process model of a hybrid's correction to the bands, 3 runs: 2 to 3 s each on 4 vCPUs (AMD EPYC), summing to 7 s.", "HSE06+SOC single point with band energies, 3 runs (26 atoms, 9 k-points, light settings): from 2.0 min (bands at 9 k-points) to 2.4 min (bands at 12 k-points) on 32 vCPUs (Intel Xeon), summing to 6.8 min.", "r²SCAN+SOC single point with band energies, 18 runs (26 atoms, 30 k-points): from 76 s (bands at 84 k-points) to 3.1 min (bands at 83 k-points) on 16 vCPUs (Intel Xeon), summing to 34 min.", "BoltzTraP2, band interpolation and Boltzmann transport, 3 runs (26 atoms, 15 bands): from 26 s (857 irreducible k-points) to 66 s (1,701 irreducible k-points) on 4 vCPUs (AMD EPYC), summing to 2.5 min.", "Together these used 15 vCPU-hours."]}}